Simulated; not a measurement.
{"material": "amorphous Ge₃₅Te₃₆Se₂₉", "family": "infrared chalcogenide glasses", "design": {"base": "Ge", "second": "Te", "second_percent": 36, "third": "Se", "third_percent": 29, "fourth": null, "fourth_percent": 0}, "nominal_atomic_percent": {"Ge": 35.0, "Se": 29.0, "Te": 36.0}, "method": "A learned potential (a NEP) cooled 6 melts of about 100 atoms (starting temperature 1200 K) at 0.7 K/ps, under 0.3 GPa, and another, PET-MAD, annealed them. r²SCAN+rVV10 then relaxed each glass's atoms and volume at 0 K. The melts were cooled under a load, which was chosen to bring six trial glasses near their measured densities. So fast a quench leaves more disorder than a real glass has, and the composition may really crystallise or unmix. The cells were relaxed in r²SCAN+rVV10 at one k-point, without spin, first by VASP and then more tightly by our DFT code, which moved a cell's atoms by up to 0.62 Å. The density, the neighbours, the spectrum and HSE06's levels are our DFT code's, of the cells as it left them. The moduli, the formation energy and any dielectric constant are VASP's, of the cells as VASP had left them. A cell counts as relaxed if no force is over 0.15 eV/Å. A learned potential proposes how the ions follow a strain or a field, and directions in which it slides are pinned. That can leave one cell's modulus a fifth too high. The moduli are Voigt's averages, an upper bound. Neighbours are counted within 0.4 Å of the sum of their covalent radii but not across four-membered rings, and their means are over the atoms. The mean bond length averages each kind of bond's median. The formation energy is from the elements' crystals and molecules, whose runs had their own cutoff and k-meshes, with no correction. The electrons' responses are plain r²SCAN's. The spectrum is our DFT code's, of independent electrons on a 2×2×2 mesh, with the empty bands raised by HSE06's shift. Tauc's line is fitted where α is 100,000 to 400,000 per cm. The index is at 1550 nm, from that spectrum alone. The index leaves out the defects' absorption, below the Tauc gap or under 0.25 eV in r²SCAN. From that cut up to the foot of the range of Tauc's fit, or to 0.2 eV above the cut if that is higher, ε₂ is capped by a curve of Tauc's form, (1 − cut/E)², which is scaled to meet the spectrum there, so that ε₂ falls to zero with no step. That shape is a choice. The index's standard error holds the cut and the cap still. A nearly gapless cell's index can be a fifth from the others'. In plain r²SCAN the mean gap of the cells is 0.67 eV at Γ, but 0.58 eV on the spectrum's mesh, so a gap at Γ can overstate a cell's band gap.", "check_against_measurements": {"summary": "Against measurements on chalcogenide films and glasses, this method's mean error, and its root-mean-square error in a change, were: density 3% low and 4% (32 cases, and 1 with no value); Young's modulus 14% low and 20% (32 cases); index 7% high and 11% (18 cases); dielectric constant κ 4% high and 24% (8 cases, and 2 with no value); Tauc gap 22% low and 29% (27 cases). Over amorphous materials of all sorts, they were 1% high and 2% for 50 bond lengths, and 1% high and 13% for 53 coordination numbers. Between like materials the Tauc gap did no better than predicting no change. There were too few cases to judge dielectric constant κ. No formation energy or thermal conductivity was compared. The check didn't have the cap on the spectrum, or our DFT code's relaxation, spectra and levels, so the errors with those are untested.", "properties": {"density": {"bar": "met", "least_change_taken_as_resolved": "10%"}, "Young's modulus": {"bar": "missed, with an error in a change of 20%, against a bar of 13% and 44% for predicting no change", "least_change_taken_as_resolved": "22%"}, "refractive index": {"bar": "missed, with an error in a change of 11%, against a bar of 3.5% and 22% for predicting no change", "least_change_taken_as_resolved": "13%"}, "mean bond length": {"bar": "missed, with an error in a change of 2.7% among films, against a bar of 2% and 22% for predicting no change", "least_change_taken_as_resolved": "4%"}, "mean coordination number": {"bar": "missed, with an error in a change of 13% (15% among films), against a bar of 10% and 69% for predicting no change", "least_change_taken_as_resolved": "17%"}}, "failed": {"Tauc gap, between like materials": "an error in a change of 29%, against a bar of 9% and 24% for predicting no change"}}, "density_g_per_cm3": {"mean": 4.937, "standard_error": 0.016, "cells": 6}, "youngs_modulus_gpa": null, "refractive_index": {"mean": 3.367, "standard_error": 0.039, "cells": 6}, "static_dielectric_constant": {"mean": 15.181, "standard_error": 0.95, "cells": 3}, "tauc_gap_ev": {"mean": 0.861, "standard_error": 0.049, "cells": 6}, "mean_coordination": {"mean": 2.707, "standard_error": 0.012, "cells": 6}, "mean_bond_length_angstrom": {"mean": 2.533, "standard_error": 0.005, "cells": 6}, "formation_energy_ev_per_atom": {"mean": -0.057, "standard_error": 0.003, "cells": 6}, "reuss_lower_bound_on_youngs_modulus_gpa": null, "neighbours": {"Ge": {"Ge": {"number": 0.219, "median_distance_angstrom": 2.506}, "Se": {"number": 1.69, "median_distance_angstrom": 2.4}, "Te": {"number": 1.805, "median_distance_angstrom": 2.629}}, "Se": {"Ge": {"number": 2.04, "median_distance_angstrom": 2.4}, "Te": {"number": 0.075, "median_distance_angstrom": 2.581}}, "Te": {"Ge": {"number": 1.755, "median_distance_angstrom": 2.629}, "Se": {"number": 0.06, "median_distance_angstrom": 2.581}, "Te": {"number": 0.389, "median_distance_angstrom": 2.794}}}, "spectrum": {"note": "Near and below the gap it includes the defect states that so fast a quench leaves. There one cell's transition can dominate, and so coarse a mesh can exaggerate it.", "photon_energy_ev": [0.4, 0.9, 1.4, 1.9, 2.4, 2.9, 3.4, 3.9], "epsilon_2": [0.0, 0.224, 3.258, 6.632, 8.832, 9.112, 9.59, 9.92]}, "each_cells_hse06_gap_between_levels_at_gamma_ev": [0.965, 1.03, 0.938, 1.088, 1.108, 0.93], "hse06_shift_of_the_spectrum_ev": 0.388, "each_cells_refractive_index": [3.257, 3.494, 3.375, 3.325, 3.456, 3.288], "notes_on_the_results": {"why_null": "Values of youngs_modulus_gpa and reuss_lower_bound_on_youngs_modulus_gpa that aren't known to be sound are left out.", "remarks": ["Cell 2 gave no response to a field. As VASP had left it, its gap in r²SCAN is under 0.25 eV, which is too narrow for a finite field.", "HSE06's highest filled and lowest empty levels at Γ may be a defect's.", "HSE06's shift is how much further apart it puts the six levels on each side of the gap, on average, than r²SCAN does.", "Tauc's line is fitted to the cells' mean r²SCAN spectrum of independent electrons, raised by HSE06's shift, where α is 100,000 to 400,000 cm⁻¹.", "The cells that have a spectrum have a mean density of 4.937 g/cm³.", "The index depends on the place and the shape of its cut. With a linear ramp from 0.2 eV below the cut to 0.2 eV above it, in place of the cap, it would be 3.373."]}, "run_times": ["melt and quench on a learned NEP in LAMMPS, and an anneal on PET-MAD-S 1.6, 6 runs (100 atoms): 683 to 1,253 s each on 4 vCPUs (AMD EPYC, Intel Xeon).", "r²SCAN+rVV10 relaxation in our DFT code, 6 runs (100 atoms): 69 to 261 s each on 8 vCPUs (AMD EPYC, Intel Xeon).", "r²SCAN optical spectrum and HSE06 levels in our DFT code, 6 runs (100 atoms): 128 to 196 s each on 16 vCPUs (AMD EPYC, Intel Xeon)."]}